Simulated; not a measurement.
{"formula": "CaTaO2N", "space_group": "Pmc2_1", "property": "surface energy and band edges", "of": {"face": "(1 0 0)", "termination": "half a plane of CaO, with O at 1.58 Å beneath it as cut"}, "method": {"name": "r²SCAN on a slab, with HSE06 for the band edges that are marked so", "program": "dft", "known_error": "In our tests on ten faces, ionisation energies were on average 0.4 eV off in HSE06 and 0.8 in r²SCAN, and up to 1.1 and 1.7 too low (MgO), and seven faces' affinities 0.3 and 0.4 eV off on average, and up to 0.9 and 1.2; the surface energy is untested."}, "notes": ["The cut leaves half of one plane on each side, and a face that ends in a whole plane can have very different values.", "The cut breaks 19.0 Ca–O (2.34 to 2.66 Å), 6.3 Ca–N (2.83 Å) and 6.3 Ta–O (2.01 Å) bonds per nm², for the two new faces together.", "The slab is bare and stoichiometric. A learned potential (PET-OMat) chose its cut and starting positions, from which r²SCAN relaxed it, with its middle held. A reconstruction may have been missed.", "The values leave out spin–orbit coupling.", "The remaining notes are on the crystal's structure and ground state.", "The gap in r²SCAN is typically 20 to 30% too narrow, by our tests."], "caution": "Some of these results are doubtful; see the notes after them.", "structure": {"cell": {"a": 7.788, "b": 5.559, "c": 5.667}, "sites": [["Ca", "2a", 0, 0.2352, 0], ["Ca", "2b", 0.5, 0.2565, 0.0825], ["Ta", "4c", 0.2543, 0.2645, 0.5469], ["O", "2a", 0, 0.329, 0.5475], ["O", "2b", 0.5, 0.1531, 0.5026], ["O", "4c", 0.2034, 0.0378, 0.2348], ["N", "4c", 0.2953, 0.4643, 0.8154]], "relaxed_in": "r²SCAN", "starting_structure": "a calculated one from the Materials Project", "slab": {"atoms": 60, "thickness_A": 23.4, "surface_cell": {"a": 5.56, "b": 5.67, "gamma": 90.0}}}, "values": {"surface_energy_J_per_m2": 1.64, "ionisation_energy_eV": 4.51, "electron_affinity_eV": 2.5, "ionisation_energy_hse06_eV": 5.03, "electron_affinity_hse06_eV": 2.35, "gap_at_face_eV": 2.01, "tensile_surface_stress_averaged_over_directions_N_per_m": -1.2, "outer_atoms_move_out_from_slab_middle_A": {"Ca": -0.1, "O": -0.05}}, "ground_state": {"method": "r²SCAN", "program": "dft", "energy_above_hull_meV_per_atom": 1, "magnetic_order": "none"}, "notes_on_the_results": {"notes": ["Relaxing moves O atoms by up to 1.8 Å, so the values are of a face that has rearranged, and may no longer end as it was cut.", "Another cut of this face gives 1.47 J/m², as the mean of its two sides.", "Another cut of this face gives 1.51 J/m², as the mean of its two sides.", "The remaining notes are on the crystal's structure and ground state.", "Learned potentials relaxed some other structures of this formula and put them higher, and DFT didn't calculate them, so one may still be lower."]}, "run_times": {"this_property": ["The learned potential PET-OMat, first guess at the structure, which DFT may not use (20 atoms): 19 s on 4 vCPUs (AMD EPYC).", "The learned potential PET-OMat, screening and relaxations of candidate slabs, 4 runs (at most 128 atoms): from 1.9 min (1 face) to 16 min (12 faces) on 16 vCPUs (AMD EPYC), summing to 26 min.", "r²SCAN relaxation in a fixed cell (40 atoms, 9 k-points, cell with vacuum, 6 steps): 50 s on 4 vCPUs (AMD EPYC 9R45).", "r²SCAN single point, 2 runs: 18 s (20 atoms, 60 k-points) and 41 s (40 atoms, 12 k-points, cell with vacuum) on 4 vCPUs (Intel Xeon 6975P-C).", "r²SCAN relaxation in a fixed cell, 11 runs (cell with vacuum): from 31 s (40 atoms, 9 k-points, 7 steps) to 2.0 min (100 atoms, 6 k-points, 9 steps) on 16 vCPUs (Intel Xeon), summing to 10 min.", "r²SCAN single point, 16 runs (cell with vacuum): from 24 s (60 atoms, 6 k-points) to 1.9 min (100 atoms, 12 k-points) on 16 vCPUs (Intel Xeon), summing to 13 min.", "r²SCAN single point, 7 runs: from 27 s (20 atoms, 63 k-points) to 58 s (40 atoms, 9 k-points, cell with vacuum) on 4 vCPUs (Intel Xeon), summing to 4.8 min.", "r²SCAN single point with band energies, 6 runs (cell with vacuum): from 68 s (60 atoms, 12 k-points, bands at 22 k-points) to 5.0 min (100 atoms, 12 k-points, bands at 18 k-points) on 16 vCPUs (Intel Xeon), summing to 16 min.", "r²SCAN single point with band energies, 2 runs (20 atoms, bands at 1 k-point): 14 s (32 k-points) and 15 s (36 k-points) on 4 vCPUs (Intel Xeon).", "HSE06 single point with band energies (20 atoms, 32 k-points, bands at 1 k-point): 30 s on 16 vCPUs (AMD EPYC).", "HSE06 single point, 6 runs (cell with vacuum): from 64 s (40 atoms, 9 k-points) to 3.6 min (60 atoms, 6 k-points) on 16 vCPUs (Intel Xeon), summing to 11 min.", "Together these used 21 vCPU-hours.", "These runs were for 7 cuts of its faces together."]}}